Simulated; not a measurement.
{"title": "SiH₂Cl₂(g) → SiH₂Cl* + Cl*, at whichever two nearby dimer atoms give the lowest path (bare Si and bare Si) on Si(001)-2×1, calculated in a cell of four dimers", "sort": "dissociative adsorption", "process": "epitaxy on Si from the vapour, or its doping, pretreatment or contamination", "equation": "SiH₂Cl₂(g) → SiH₂Cl* + Cl*", "surface": "Si(001)-2×1, calculated in a cell of four dimers: rows of dimers, four to a cell. It is clean. The site is whichever two nearby dimer atoms give the lowest path (Si and Si), which are bare. In the equation, * marks a group on the surface.", "molecules": ["dichlorosilane"], "series": [{"series": "dissociative adsorption, as the face changes (reaction: SiH₂Cl₂(g) → SiH₂Cl* + Cl*; crystal: Si; cover of the other sites: none; at whichever two nearby dimer atoms give the lowest path (bare Si and bare Si))", "what_changes": "the face", "here": "(001)-2×1 in a cell of four dimers"}, {"series": "dissociative adsorption, as the reaction changes (crystal: Si; face: (001)-2×1 in a cell of four dimers; cover of the other sites: none; at whichever two nearby dimer atoms give the lowest path (bare Si and bare Si))", "what_changes": "the reaction", "here": "SiH₂Cl₂(g) → SiH₂Cl* + Cl*"}], "method": {"slab": "The slab has 7 atomic layers, and was built at the bulk's r²SCAN+rVV10 lattice constants. Its lowest two layers are held, as is the underside's ending of H. The top's reconstruction and cover were chosen, and weren't tested against others. For this record DFT relaxed all but the 32 held atoms of the slab's 72 (Si₅₆H₁₆), in a periodic cell of 10.87 by 10.87 Å at 90° (1.18 nm²) that is 27.5 Å high.", "dft": "Plane-wave PAW DFT in our DFT code, with a cutoff of 510 eV (around which the plane waves fade out), a 2×2 mesh of k-points shifted from Γ by 0.5 and 0.5 of a step, Gaussian smearing of 0.02 eV and a dipole correction. Each gas is one molecule in a box, at the same cutoff. Structures were converged on r²SCAN+rVV10's own forces, to 0.03 eV/Å unless a doubt says otherwise, by our optimiser, in which a learned potential only chooses the next point. Each energy is then a single point with a search for lower electronic states, magnetic ones included. The values in HSE06-D3(BJ), rev-vdW-DF2 and RPBE are such single points on r²SCAN+rVV10's structures, and not those methods' own minima or saddles. RPBE has no dispersion term, so can put a state that dispersion binds, as it does a large adsorbed molecule, far too high.", "search": "Paths were searched with the potential PET-MAD (PET-MAD-S 1.6, learned from r²SCAN without spin), with D3(BJ) added. From 10 choices of reacting atoms it relaxed 112 poses with the bonds half made, tried to climb from 22 of them to saddles, and drove the bonds from 10 other starts, and found 5 paths, repeats included. The choices were of these sorts: the two halves go to the two atoms of one dimer; the two halves go to neighbouring atoms of two dimers in one row; the two halves go to facing atoms of two dimer rows; the two halves go to opposite ends of two neighbouring dimers. One of the lowest paths was then tried in DFT. A lower path, or another reaction altogether, may exist. Any barrier between the gas and the path's start wasn't searched for in DFT.", "zero_point_terms": "They are harmonic, from the vibrations of 13 atoms at and around the reacting bonds, with all the others held. Each is for r²SCAN+rVV10's own states, and needn't suit a method whose value is between others."}, "known_errors": ["This sort of step missed our check against measurements. Against 3 measured activation energies of hydrides' and HCl's sticking on Si(001) and Ge(001), with zero-point terms added and the lowest of our mechanisms for each, r²SCAN+rVV10 was off by 0.33 eV on average (98% of their mean size), and too low in each. On the same structures the error was 0.26 eV (77%) in HSE06-D3(BJ), 0.21 eV (62%) in rev-vdW-DF2, 0.19 eV (57%) in RPBE. An apparent activation energy of sticking is only a rough measure of the saddle's energy from the gas.", "In 94 random steps of this kind, a second search with two to four times the tries found a path more than 0.1 eV lower, or one with no barrier, in 6, where barriers averaged 1.0 eV. Six slower ones hadn't ended, and neither search can find a mechanism that wasn't among its routes.", "On our structures, mostly of non-metals, VASP's single points repeated 133 of r²SCAN+rVV10's barriers to 0.008 eV on average (1% of their mean size), and 159 reaction energies to 0.012 eV (1%). A finer k-mesh moved such values by under 0.01 eV on average (under 1%), and by 0.17 eV at most.", "Energies are electronic ones, extrapolated to no smearing, with no zero-point, thermal or entropy terms and no spin–orbit coupling. They hold for this slab and coverage, and the slab's size wasn't varied for this case."], "doubts": ["Some of these results are doubtful; see the notes after them."], "reacting_bonds": {"site_and_mechanism": "the two halves go to facing atoms of two dimer rows", "bonds_to_form": ["Si73–Si3", "Cl74–Si6"], "bonds_to_break": ["Si73–Cl74"]}, "outcome": "No barrier was found along this path. DFT followed it downhill to the reacted state. It starts 0.25 eV below the reactants apart, with the gas's nearest atom 3.4 Å from one of the surface's. The gas can also stay whole, as the adsorbed complex, and the barrier from that is unknown.", "values": [{"quantity": "barrier from the path's start to its end", "definition": "No saddle was found, in r²SCAN+rVV10. The other methods didn't test that.", "eV": {"r²SCAN+rVV10": 0.0}}, {"quantity": "adsorption energy", "definition": "The energy of the adsorbed complex less that of the reactants apart. It's negative where the gas binds, before it reacts. Only places near the reacting sites were searched.", "eV": {"r²SCAN+rVV10": -0.45, "HSE06-D3(BJ)": -0.59, "rev-vdW-DF2": -0.43, "RPBE": 0.1}, "agreement": "The slab's 3 methods with dispersion agree on the sign, and span 0.16 eV, or 36% of r²SCAN+rVV10's value. RPBE, without dispersion, has the opposite sign to r²SCAN+rVV10.", "zero_point_term_to_add_eV": {"r²SCAN+rVV10": 0.02}}, {"quantity": "reaction energy", "definition": "The energy of the path's end less that of the reactants apart. It's negative where the step releases energy. The product is the minimum in which this path ends, relaxed again from a start with unpaired spins, and may not be the lowest.", "eV": {"r²SCAN+rVV10": -2.09, "HSE06-D3(BJ)": -2.19, "rev-vdW-DF2": -1.71, "RPBE": -1.08}, "agreement": "The slab's 3 methods with dispersion agree on the sign, and span 0.48 eV, or 23% of r²SCAN+rVV10's value. RPBE, without dispersion, has the same sign as r²SCAN+rVV10.", "zero_point_term_to_add_eV": {"r²SCAN+rVV10": 0.03}}, {"quantity": "reaction energy to the lowest product found", "definition": "The same equation's energy, to the lowest product of a separate search over sites and conformers, which a learned potential proposed and DFT relaxed. No path to that product was calculated. This case's series take this value. Its route or site, before it relaxed: the two halves go to the two atoms of one dimer. In it Si6 is bonded to Cl74, Si12, Si13 and Si8; Si8 is bonded to Si73, Si14, Si16 and Si6; Si73 is bonded to H76, H77, Cl75 and Si8; Cl74 is bonded to Si6. Its total moment in r²SCAN+rVV10 is 0.0 μB, unlike that of the path's end.", "eV": {"r²SCAN+rVV10": -2.38, "HSE06-D3(BJ)": -2.54, "rev-vdW-DF2": -2.21, "RPBE": -1.55}, "agreement": "The slab's 3 methods with dispersion agree on the sign, and span 0.33 eV, or 14% of r²SCAN+rVV10's value. RPBE, without dispersion, has the same sign as r²SCAN+rVV10."}], "notes": ["HSE06-D3(BJ)'s values are less sure, since the program warned of the surface before the step, the path's end and the adsorbed complex (dispersion reference change)."], "states": {"about": "All of these are r²SCAN+rVV10's, unless a key names another method. An atom's number is its place in the cell, and a bonded neighbour is any atom within about 1.3 times the sum of the covalent radii, which at a saddle can be a mere contact. Energies count from the surface before the step, with any arriving gas far away. Stiff vibrations are the harmonic ones above 1300 cm⁻¹, of the atoms around the reacting bonds alone. Bader's charges are left out where their basins were doubtful, and on a slab with covalent bonds between like atoms, where their signs can mislead. Löwdin's are on another scale, and are too positive by the electrons that their orbitals miss, as their mean shows. Atoms' moments are Hirshfeld's. A slab's gap and edges are those of the whole thin slab at its k-points, surface states and underside included, so they aren't the material's own. Those points omit Γ, so they can overstate even the slab's gap, and serve only to compare states. Where a molecule has no bound empty level, its LUMO is a state of its box. The dipole is the whole cell's, and is positive where its positive end is on top.", "in_order": [{"state": "the surface before the step", "is": "a minimum", "bonded_neighbours_Å": {"Si3": "Si1 2.34, Si11 2.38, Si9 2.39", "Si6": "Si13 2.33, Si12 2.33, Si8 2.34"}, "loewdin_charges_e": {"Si3": -0.12, "Si6": 0.24, "mean of all atoms": 0.04}, "gap_eV": {"r²SCAN+rVV10": 0.45, "HSE06-D3(BJ)": 0.8}, "band_edges_from_the_vacuum_eV": {"r²SCAN+rVV10": {"highest_filled": -5.34, "lowest_empty": -4.9}, "HSE06-D3(BJ)": {"highest_filled": -5.5, "lowest_empty": -4.7}}, "dipole_e_Å": -0.16}, {"state": "the arriving gas", "is": "a molecule of SiH₂Cl₂", "lengths_Å": {"Si73–Cl74": 2.04}, "stiff_vibrations_per_cm": [2268, 2280], "bonded_neighbours_Å": {"Si73": "H76 1.47, H77 1.47, Cl74 2.04, Cl75 2.04", "Cl74": "Si73 2.04"}, "loewdin_charges_e": {"Si73": 0.97, "Cl74": -0.24, "mean of all atoms": 0.07}, "homo_lumo_gap_eV": {"r²SCAN+rVV10": 7.38, "HSE06-D3(BJ)": 8.03}}, {"state": "the adsorbed complex", "is": "a minimum off the path, the lowest that was found with the gas whole, which may lie at another site", "energy_eV": -0.45, "lengths_Å": {"Si73–Cl74": 2.11, "Cl74–Si6": 2.53, "Si73–Si8": 3.52}, "stiff_vibrations_per_cm": [2283, 2319], "bonded_neighbours_Å": {"Si6": "Si12 2.35, Si13 2.35, Si8 2.39, Cl74 2.53", "Si8": "Si16 2.39, Si14 2.39, Si6 2.39", "Si73": "H77 1.47, H76 1.47, Cl75 2.04, Cl74 2.11", "Cl74": "Si73 2.11, Si6 2.53"}, "loewdin_charges_e": {"Si6": 0.26, "Si8": -0.21, "Si73": 0.93, "Cl74": -0.1, "mean of all atoms": 0.04}, "gap_eV": {"r²SCAN+rVV10": 0.57, "HSE06-D3(BJ)": 0.93}, "dipole_e_Å": 0.14}, {"state": "the path's start", "is": "no minimum, but the point from which DFT's free relaxation began, as the potential's search placed it", "energy_eV": -0.25, "lengths_Å": {"Si73–Si3": 4.0, "Cl74–Si6": 5.07, "Si73–Cl74": 2.04}}, {"state": "the path's end", "is": "a minimum", "energy_eV": -2.09, "lengths_Å": {"Si73–Si3": 2.35, "Cl74–Si6": 2.08, "Si73–Cl74": 3.9}, "stiff_vibrations_per_cm": [2219, 2239], "bonded_neighbours_Å": {"Si3": "Si73 2.35, Si11 2.36, Si9 2.36, Si1 2.39", "Si6": "Cl74 2.08, Si12 2.35, Si13 2.35, Si8 2.40", "Si73": "H76 1.48, H77 1.48, Cl75 2.07, Si3 2.35", "Cl74": "Si6 2.08"}, "loewdin_charges_e": {"Si3": 0.01, "Si6": 0.38, "Si73": 0.65, "Cl74": -0.23, "mean of all atoms": 0.04}, "moments_muB": {"cell": 2.0, "Si1": 0.58, "Si8": 0.57}, "gap_eV": {"r²SCAN+rVV10": 0.52, "HSE06-D3(BJ)": 0.84}, "dipole_e_Å": -0.17}]}, "structures": {"about": "Positions in Å of the reacting groups and the atoms that hold them, with the vacuum along +z. The slab is periodic in its plane, so two bonded atoms may be printed a cell apart. The minima and saddles are r²SCAN+rVV10's.", "the path's start": "Si1 0.70 0.69 14.54; Si3 2.27 2.26 15.26; Si6 6.14 6.14 14.55; Si8 7.71 7.71 15.27; Si9 3.93 1.35 13.81; Si11 1.36 3.93 13.81; Si12 6.95 4.07 13.81; Si13 4.08 6.95 13.81; Si73 3.99 4.19 18.31; Cl74 5.23 5.33 19.47; Cl75 2.05 4.78 18.61; H76 4.35 4.43 16.90; H77 4.13 2.78 18.71", "the path's end": "Si1 0.46 0.47 14.89; Si3 2.13 2.16 15.00; Si6 5.90 5.89 14.95; Si8 7.60 7.59 14.94; Si9 3.97 1.32 13.78; Si11 1.30 3.96 13.73; Si12 6.92 4.11 13.80; Si13 4.11 6.90 13.80; Si73 2.48 2.87 17.21; Cl74 5.42 5.41 16.91; Cl75 1.70 4.78 17.39; H76 3.90 2.91 17.60; H77 1.73 2.01 18.16"}, "notes_on_the_results": {"doubts": ["A further relaxation, which began with an unpaired electron on each lone dangling bond, lowered the path's end by 0.16 eV in r²SCAN+rVV10, and the values use that form. The way to it wasn't calculated, and any other state with two such bonds may be too high by about as much.", "The program warned of the lowest product in HSE06-D3(BJ) (dispersion reference change).", "The total spin changes between the path's start and the path's end. The crossing between the spin states wasn't calculated, and may lie higher or slow the step.", "The program warned of the electronic state or energy of the path's end (changed order)."]}, "run_times": ["relaxations with the learned potential PET-MAD and D3(BJ) (72 atoms): 24 s on 8 vCPUs (AMD EPYC).", "r²SCAN+rVV10 relaxation in our DFT code, with the learned potential PET-MAD choosing the steps, 13 runs (72 to 79 atoms): 36 to 151 s each on 16 vCPUs (AMD EPYC, Intel Xeon, Intel Xeon 6975P-C).", "r²SCAN+rVV10 single point in our DFT code, with a search for lower electronic states, 14 runs (72 to 77 atoms): 66 to 283 s each on 16 vCPUs (AMD EPYC, Intel Xeon, Intel Xeon 6975P-C).", "search for the step's paths with the learned potential PET-MAD and D3(BJ) (77 atoms): 2,070 s on 16 vCPUs (AMD EPYC).", "r²SCAN+rVV10 relaxation of a molecule in our DFT code, with the learned potential PET-MAD choosing the steps (5 atoms): 17 s on 8 vCPUs (AMD EPYC).", "r²SCAN+rVV10 single point of a molecule in our DFT code, with a search for lower electronic states (5 atoms): 21 s on 8 vCPUs (AMD EPYC).", "r²SCAN+rVV10 search for saddles and their ends in our DFT code, with the learned potential PET-MAD choosing the steps (77 atoms): 317 s on 16 vCPUs (AMD EPYC).", "rev-vdW-DF2 single point of a molecule in our DFT code, with a search for lower electronic states (5 atoms): 11 s on 8 vCPUs (AMD EPYC).", "RPBE single point of a molecule in our DFT code, with a search for lower electronic states (5 atoms): 7 s on 8 vCPUs (AMD EPYC).", "HSE06-D3(BJ) single point of a molecule in our DFT code, with a search for lower electronic states (5 atoms): 16 s on 8 vCPUs (AMD EPYC).", "rev-vdW-DF2 single point in our DFT code, with a search for lower electronic states, 2 runs (72 to 77 atoms): 64 to 86 s each on 16 vCPUs (AMD EPYC, Intel Xeon 6975P-C).", "RPBE single point in our DFT code, with a search for lower electronic states, 2 runs (72 to 77 atoms): 32 to 47 s each on 16 vCPUs (AMD EPYC).", "HSE06-D3(BJ) single point in our DFT code, with a search for lower electronic states (72 atoms): 20 s on one H200.", "rev-vdW-DF2 single points on 2 structures in our DFT code, with a search for lower electronic states (77 atoms): 225 s on 16 vCPUs (AMD EPYC).", "RPBE single points on 2 structures in our DFT code, with a search for lower electronic states (77 atoms): 138 s on 16 vCPUs (AMD EPYC).", "HSE06-D3(BJ) single points on 2 structures in our DFT code, with a search for lower electronic states (77 atoms): 2,714 s on 16 vCPUs (Intel Xeon).", "r²SCAN+rVV10 force constants by finite differences in our DFT code, 3 runs (72 to 77 atoms): 232 to 2,858 s each on 16 vCPUs (AMD EPYC, Intel Xeon).", "r²SCAN+rVV10 force constants by finite differences in our DFT code (5 atoms): 58 s on 8 vCPUs (AMD EPYC).", "search for the lowest product with the learned potential PET-MAD and D3(BJ) (77 atoms): 221 s on 16 vCPUs (AMD EPYC).", "HSE06-D3(BJ) single point in our DFT code, with a search for lower electronic states (77 atoms): 320 s on 16 vCPUs (AMD EPYC)."]}